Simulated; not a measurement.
{"formula": "ScInSe2", "space_group": "R3m", "property": "effective masses", "method": {"name": "r²SCAN+rVV10 without spin–orbit coupling or phonons, as the bare bands' conductivity masses, averaged over each edge's carriers at 300 K", "program": "The DFT code and BoltzTraP2 26.3.1", "known_error": "Our tests don't cover masses that fail their checks, or that are from a gap under 0.1 eV."}, "caution": "Some of these results are doubtful; see the notes after them.", "values": {"electron_mass_mₑ": null, "hole_mass_mₑ": null}, "structure": {"cell": {"a": 3.869, "c": 23.193}, "sites": [["Sc", "3a", 0, 0, 0], ["In", "3a", 0, 0, 0.168], ["Se", "3a", 0, 0, 0.3999], ["Se", "3a", 0, 0, 0.6007]], "relaxed_in": "r²SCAN+rVV10", "starting_structure": "a calculated one from the Alexandria database"}, "ground_state": {"method": "r²SCAN+rVV10", "program": "dft", "energy_above_hull_meV_per_atom": 45, "magnetic_order": "none"}, "notes_on_the_results": {"notes": ["Carrier masses, by BoltzTraP2 on the DFT code's bands in r²SCAN+rVV10 without spin–orbit coupling, whose gap is 0.07 eV. They are averaged over the carriers in all of a band edge's valleys at 300 K, with one relaxation time. Below, k is in the reciprocal axes of the conventional cell. The figures in these notes are only a guide, and aren't given as values.", "Electrons, whose edge lies at the zone-boundary point k = (0, 0.5, 1): 0.46 mₑ in the ab plane and 0.31 along c, with a harmonic mean of 0.40. Their density-of-states mass, with all bands and valleys, is 1.22 mₑ. At the edge's own wavevector, the next band lies 0.93 eV higher. Among the states within 0.1 eV of the edge, that vertical distance falls to about 0.81 eV.", "Holes, whose edge lies at the zone-boundary point k = (0, 0, 1.5): 0.47 mₑ in the ab plane and 0.12 along c, with a harmonic mean of 0.24. Their density-of-states mass, with all bands and valleys, is 0.29 mₑ. At the edge's own wavevector, the next band lies 1.26 eV lower. Among the states within 0.1 eV of the edge, that vertical distance falls to about 1.17 eV.", "With a gap under 0.1 eV the masses are unsure, since a slight error in the levels could close it, or change a light mass greatly.", "The remaining notes are on the crystal's structure and ground state.", "Another structure of this formula, one built by analogy with a form of TlScSe₂, in space group R-3m, lies 10 meV per atom below the crystal.", "In r²SCAN+rVV10, a gap as narrow as this crystal's is often half the real one, or less."]}, "run_times": {"this_property": ["r²SCAN+rVV10 single point with band energies, 6 runs (4 atoms, 256 k-points): from 13 s (bands at 66 k-points) to 32 s (bands at 320 k-points) on 4 vCPUs, summing to 2.2 min.", "BoltzTraP2, band interpolation and Boltzmann transport (4 atoms, 2 bands, 727 irreducible k-points): 37 s on 4 vCPUs (AMD EPYC).", "Together these used 11 vCPU-minutes."]}}